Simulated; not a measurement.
{"formula": "BaZnBe2F8", "space_group": "C2/m", "property": "electric field gradients and quadrupole couplings", "method": {"name": "r²SCAN", "program": "dft", "known_error": "In our tests on 74 crystals, 83 quadrupole couplings of various elements lay typically 10% from the measured ones, and within 25% four times in five, though small ones can be far off."}, "notes": ["The gradients are for atoms at rest. Vzz is the tensor's principal value of largest size. A coupling is the size of eQVzz/h, for the isotope's tabulated quadrupole moment Q (Stone, IAEA, INDC(NDS)-0833, 2021). A site's number counts its element's sites in the structure's order.", "The remaining notes are on the crystal's structure and ground state.", "The gap of a halide in r²SCAN is typically 25 to 35% too narrow, by our tests."], "values": {"sites": {"Ba": {"Vzz_1e21_V_per_m2": -15.0, "asymmetry": 0.23, "isotope": "137Ba", "quadrupole_coupling_size_MHz": 85.5, "highest_NQR_line_MHz": 43.1}, "Zn": {"Vzz_1e21_V_per_m2": -4.65, "asymmetry": 0.38, "Vzz_axis": "towards a neighbouring F", "isotope": "67Zn", "quadrupole_coupling_size_MHz": 13.7, "highest_NQR_line_MHz": 4.01}, "Be": {"Vzz_1e21_V_per_m2": -0.132, "asymmetry": 0.17, "isotope": "9Be", "quadrupole_coupling_size_MHz": 0.169, "highest_NQR_line_MHz": 0.085}, "F1": {"Vzz_1e21_V_per_m2": 10.2, "asymmetry": 0.35}, "F2": {"Vzz_1e21_V_per_m2": 4.84, "asymmetry": 0.13}, "F3": {"Vzz_1e21_V_per_m2": 6.5, "asymmetry": 0.59}}}, "structure": {"cell": {"a": 8.045, "b": 5.289, "c": 7.637, "beta": 95.6}, "sites": [["Ba", "2a", 0, 0, 0], ["Zn", "2c", 0, 0, 0.5], ["Be", "4i", 0.3761, 0, 0.7107], ["F", "4i", 0.2405, 0, 0.5588], ["F", "4i", 0.3153, 0, 0.8998], ["F", "8j", 0.0138, 0.2587, 0.2992]], "relaxed_in": "r²SCAN", "starting_structure": "a calculated one from the Alexandria database"}, "ground_state": {"method": "r²SCAN", "program": "dft", "energy_above_hull_meV_per_atom": 36, "magnetic_order": "none"}, "run_times": {"this_property": ["r²SCAN single point with electric field gradients (12 atoms, 256 k-points): 20 s on 4 vCPUs (Intel Xeon)."]}}